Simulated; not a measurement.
{"formula": "HfZr3O8", "space_group": "P-1", "property": "barrier to an ion's migration", "of": {"ion": "O", "charge": -2, "mechanism": "vacancy", "path": "the easiest"}, "method": {"name": "r²SCAN in a supercell, on paths from nudged elastic bands in the learned potential PET-MAD", "program": "The DFT code, with UPET 0.3.1 and ASE 3.30 for the paths", "known_error": "For doubly charged ions in crystals without moments we have compared only four barriers with measurements, which plain r²SCAN missed by 0.1 to 0.3 eV, three of them too low."}, "notes": ["The barrier is the least energy, above the lowest form of one isolated vacancy, at which the hops that were found join into an endless path. The energy to make the vacancy, its binding to other defects, and zero-point motion are left out.", "The supercell has 96 atoms and repeats every 10.6 Å, with the crystal's lattice held. The vacancy is made by removing O²⁻, against a uniform background charge, so no polaron goes with it.", "The potential's own figures and the size corrections come from structures that the learned potential PET-MAD relaxed and DFT didn't. The potential was trained on r²SCAN, and has no notion of charge.", "Each energy has its own size correction, for the strain between the defect and its periodic copies, which the potential finds in a cell of 288 atoms. By a sum over point charges, the charge's interaction with its copies makes the barrier too high by about 0.5 eV divided by the static permittivity, which wasn't calculated.", "An element's sites are numbered in the order in which the structure lists them.", "The search follows a limited number of forms and hops, and can miss a lower path.", "Fixed settings of the search for hops, unless a run says otherwise: BFGS relaxes the defect's forms to 0.015 eV/Å or for 150 steps, whichever comes first. Each hop is first relaxed halfway along, in up to 5 of the roomiest ways past the atoms in between. Only hops that may bear on a barrier, and a few more, get a band, by one of those ways. Another way gets one only if its middle lies below that band's top, so a lower way can be missed. A band starts with 5 to 9 images between its ends, and has springs of 1 eV/Å² and the improved tangent. FIRE moves it to 0.3 eV/Å or for 25 steps, and then, with its top image climbing and looser limits for the others, to 0.04 eV/Å or for 80 steps. A band that passes a resting place is split there. A top image that hasn't settled is then moved on its own, by BFGS. A hop is given up if its ends relax to other places, if over 0.12 eV/Å is left on its top image, or if an atom jumps over 2.2 Å between images. In a larger cell BFGS relaxes each form and saddle to 0.01 eV/Å or for 110 steps, with a saddle kept from moving along its band. Any band still running 120 minutes into the search is stopped, and so is any relaxation at 180 minutes.", "Fixed settings of DFT's correction of a hop: it takes up to 10 quasi-Newton steps, which start from the potential's force constants and move no atom over 0.2 Å. They end once the next is predicted to change the energy by under 0.02 eV, or 0.06 after the last that is allowed, and that change is added. A saddle whose first forces reach 0.15 eV/Å (rms) is also tested by a step off it, if any step is left.", "The values leave out spin–orbit coupling.", "The remaining notes are on the crystal's structure and ground state.", "The gap in r²SCAN is typically 20 to 30% too narrow, by our tests."], "structure": {"cell": {"a": 5.144, "b": 5.322, "c": 10.43, "alpha": 89.94, "beta": 89.92, "gamma": 80.59}, "sites": [["Hf", "2i", 0.2236, 0.2091, 0.2291], ["Zr", "2i", 0.2233, 0.2091, 0.7292], ["Zr", "2i", 0.2245, 0.7098, 0.021], ["Zr", "2i", 0.224, 0.7095, 0.5214], ["O", "2i", 0.0488, 0.9766, 0.8782], ["O", "2i", 0.0497, 0.4786, 0.8709], ["O", "2i", 0.052, 0.9795, 0.3781], ["O", "2i", 0.0527, 0.4774, 0.3706], ["O", "2i", 0.4295, 0.3435, 0.583], ["O", "2i", 0.4305, 0.3447, 0.0842], ["O", "2i", 0.4308, 0.8467, 0.1667], ["O", "2i", 0.4322, 0.8427, 0.6669]], "relaxed_in": "r²SCAN", "starting_structure": "an ordered model of a disordered alloy, made by putting other elements into a structure from the Materials Project or the Crystallography Open Database and relaxing it with the learned potential PET-OMat"}, "values": {"barrier_eV": 0.76, "path_crosses_the_crystal": "along b", "hops_calculated_in_DFT": [{"between": "O7 and O6", "length_Å": 2.79, "direction": "in the bc plane", "saddle_above_the_lowest_form_eV": 0.74}, {"between": "O7 and O6", "length_Å": 2.81, "direction": "in the bc plane", "saddle_above_the_lowest_form_eV": 0.76}, {"between": "O8 and O5", "length_Å": 2.8, "saddle_above_the_lowest_form_eV": 0.77}, {"between": "O8 and O5", "length_Å": 2.8, "saddle_above_the_lowest_form_eV": 0.79}], "energy_above_the_lowest_form_eV": {"O7": 0.0, "O6": 0.04, "O8": 0.05, "O5": 0.06}, "neighbours_of_the_moving_ion": {"at_the_limiting_saddle": "2 Zr at 2.05 to 2.16 Å and 1 Hf at 2.71 Å", "nearest_other_atom_there": "O at 2.65 Å", "nearest_Zr_there_had_they_not_moved": "1.95 to 2.33 Å", "nearest_Zr_when_it_is_on_its_lattice_site": "2 at 2.07 to 2.16 Å"}, "size_correction_in_the_barrier_eV": -0.01, "by_the_learned_potential_alone": {"barrier_eV": 0.77, "energies_along_the_limiting_hop_without_size_correction_eV": [0.0, 0.15, 0.55, 0.78, 0.67, 0.37, 0.05], "limiting_hop_bows_by_Å": 0.4}}, "ground_state": {"method": "r²SCAN", "program": "dft", "energy_above_hull_meV_per_atom": 0, "magnetic_order": "none"}, "notes_on_the_results": {"notes": ["As the potential relaxes it, without DFT, the vacancy is lowest at O7. It is 0.03 eV higher at O8, 0.05 eV higher at O6, 0.05 eV higher at O5 and 0.69 eV higher at O2.", "On the potential's vacancy and saddle, r²SCAN found forces of 0.09 eV/Å (rms). Relaxing them in r²SCAN moved atoms by up to 0.04 Å. That took 1 step for the vacancy and 1 step for the saddle.", "Of 53 candidate hops, the potential has a finished band for 18. With no correction for the cell's size, it has the limiting hop's top at 0.78 eV. The lowest hops that this calculation left to the potential are one from O6 to O2, of 2.54 Å, with its top at 0.90 eV; one from O7 to O1, of 2.54 Å, at 0.93 eV; one from O5 to O4, of 2.55 Å, at 0.94 eV. Those with no finished band include one from O2 to O1, of 2.65 Å along b, whose roughly relaxed middle lies at 1.77 eV.", "By the potential alone, on structures that it relaxed and with its size corrections, joining hops into one network in the ab plane takes 0.30 eV more than its own easiest path.", "Joining hops into one network in all three directions takes 0.96 eV, by a calculation that rests partly on structures which only the potential relaxed.", "In the supercell the potential has 0.78 eV for the saddle that limits its own easiest path, and on the same structures, with no atom moved, a second potential, PET-OMat, has 0.75 eV."]}, "run_times": {"this_property": ["The learned potential PET-MAD, relaxations and nudged elastic bands for a vacancy's hops, then single points of the smaller cell in PET-OMat (95 atoms, at least 18 paths, minima and saddles relaxed again with 287 atoms): 11 min on 16 vCPUs (AMD EPYC).", "The learned potential PET-MAD, finite-difference Hessian to precondition DFT's steps, 8 runs (95 atoms): 87 to 97 s each on 4 vCPUs, summing to 12 min.", "r²SCAN single point, 16 runs (95 atoms, 1 k-point, charged cell): 32 to 40 s each on 4 vCPUs (AMD EPYC), summing to 9.7 min.", "Together these used 4.5 vCPU-hours."]}}